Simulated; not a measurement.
{"formula": "Au5AlSn2", "space_group": "C2/m", "property": "orbital make-up of the electronic states", "method": {"name": "r²SCAN, with Löwdin's projections of the states", "program": "our DFT code", "known_error": "In our tests on 61 crystals, our DFT code and VASP agreed within 0.05 eV on a centre and 1 point on a share nine times in ten, but another choice of orbitals often changes a share by 10 to 60% of itself, and typically moves a centre by 0.1 eV, or by 0.3 for an early metal's d and 0.7 for a metal's p."}, "notes": ["Our DFT code projects the states on free atoms' orbitals, made orthogonal by Löwdin's method, and our own script averages over energy, so counts and shares are approximate.", "A shell's centre is the mean energy of the middle 80% of its filled states, over all its element's atoms, and its marks are the means around their 10% and 90% points. Its count includes its share of the bonds, so a formally empty shell has one too.", "Energies are from the Fermi level, and states are counted down to −12 eV, or −17 for Al 3p, Sn 5s and Sn 5p. A shell may have gaps between its marks, so its centre is a mean and needn't be a level. Weight in a distant band can pull a mark far out, and the centre too.", "Densities of states are of both spins, and are converged to about 5%, except beside narrow peaks and in dips. Those at the Fermi level are averaged over about 0.1 eV, so beside a steep edge they take in its tail.", "The rest of the states lies in shells that aren't named, such as most elements' outer s, or in no orbital, as between the atoms. Most metals' empty p shells aren't projected on, so their neighbours' counts and shares take in part of that weight.", "These states are calculated without spin–orbit coupling, which would split Au 5d and Sn 5p."], "values": {"filled_shells": {"Au 5d": {"electrons_per_atom": 9.7, "centre_eV": -4.9, "lower_mark_eV": -6.4, "upper_mark_eV": -3.3}, "Al 3p": {"electrons_per_atom": 2.2, "centre_eV": -4.29, "lower_mark_eV": -8.0, "upper_mark_eV": -0.6}, "Sn 5s": {"electrons_per_atom": 1.8, "centre_eV": -6.9, "lower_mark_eV": -9.7, "upper_mark_eV": -1.5}, "Sn 5p": {"electrons_per_atom": 2.6, "centre_eV": -3.73, "lower_mark_eV": -7.1, "upper_mark_eV": -0.5}}, "states_at_the_fermi_level_per_eV_per_atom": 0.32, "mean_states_per_eV_per_atom_in_ranges_from_the_fermi_level": {"−1.5 to 0 eV": 0.34, "−0.3 to 0 eV": 0.33, "0 to 0.3 eV": 0.35, "0 to 1.5 eV": 0.34}, "shares_at_the_fermi_level_percent": {"Sn 5p": 34, "Au 5d": 15, "Al 3p": 14, "Sn 5s": 7, "the rest": 29}, "states_at_the_fermi_level_per_eV_per_atom_of_its_element": {"Au 5d": 0.079, "Al 3p": 0.37, "Sn 5s": 0.093, "Sn 5p": 0.43}}, "structure": {"cell": {"a": 9.05, "b": 7.046, "c": 5.181, "beta": 98.07}, "sites": [["Au", "2a", 0, 0, 0], ["Au", "8j", 0.119, 0.3001, 0.3236], ["Al", "2c", 0, 0, 0.5], ["Sn", "4i", 0.326, 0, 0.1615]], "relaxed_in": "r²SCAN", "starting_structure": "a calculated one from the Alexandria database"}, "ground_state": {"method": "r²SCAN", "program": "our DFT code", "energy_above_hull_meV_per_atom": 115, "magnetic_order": "none"}, "notes_on_the_results": {"notes": ["Within 1.5 eV of the Fermi level the density of states, per eV and atom and averaged over about 0.1 eV, is highest (0.38) at −0.50 eV. Within 1.5 eV of the Fermi level it is lowest (0.31) at +1.15 eV."]}, "run_times": {"this_property": ["Our DFT code, r²SCAN single point with density of states (8 atoms, 7×7×7 k-mesh, 1,872-point k-mesh for the density of states): 51 s on 16 vCPUs (Intel Xeon)."]}}